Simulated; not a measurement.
{"formula": "SrRu3O9", "space_group": "P2_1/m", "property": "magnetic moments under pressure", "method": {"name": "r²SCAN, from cells of slightly less and more volume with the shape and atoms relaxed, at 0 K", "program": "dft", "known_error": "In our tests of r²SCAN on three strongly magnetic metals, the net moment's fall with pressure was within 12% of the measured one in two of them, but three times too small in YFe₂, and in 29 crystals whose d ln m/d ln V was 1 or more, another meta-GGA found no magnetic order in half, and typically differed by a factor of two in the rest."}, "notes": ["The remaining notes are on the crystal's structure and ground state.", "A non-collinear magnetic order, of which none was calculated, may be lower.", "Without a U, r²SCAN can turn an insulating oxide or halide with moments into a metal.", "r²SCAN can give a metal moments that are too large, or that the real one lacks, and can choose the wrong order."], "caution": "The crystal's structure or ground state is in some doubt; see the notes after the results.", "values": {"log_moment_slope_with_log_volume": 0.29, "hydrostatic_bulk_modulus_GPa": 127}, "structure": {"cell": {"a": 5.444, "b": 7.406, "c": 7.882, "beta": 94}, "sites": [["Sr", "2e", 0.0367, 0.25, 0.4384], ["Ru", "2a", 0, 0, 0], ["Ru", "4f", 0.4672, 0.0019, 0.6951], ["O", "2e", 0.0685, 0.25, 0.99], ["O", "2e", 0.3815, 0.25, 0.6828], ["O", "2e", 0.4478, 0.25, 0.301], ["O", "4f", 0.1646, 0.5472, 0.7913], ["O", "4f", 0.2829, 0.5361, 0.4736], ["O", "4f", 0.3012, 0.5372, 0.1244]], "relaxed_in": "r²SCAN", "starting_structure": "a calculated one from the Alexandria database"}, "ground_state": {"method": "r²SCAN", "program": "dft", "energy_above_hull_meV_per_atom": 53, "magnetic_order": "antiferromagnetic"}, "notes_on_the_results": {"notes": ["With 2% less and more volume (steps of 0.02 in ln V), and the shape and atoms relaxed, in the same magnetic order, the pressure changes by +2.64 and −2.43 GPa, which is a bulk modulus of 127 GPa. Each 1% of volume changes a by 0.30%, b by 0.31% and c by 0.38%, and the angles too.", "The integral of the spin density's size, which is 0.36 μB per atom, changes by −0.65% when squeezed and by +0.51% when stretched, so d ln m/d ln V is 0.29.", "The remaining notes are on the crystal's structure and ground state.", "The ground state leaves out spin–orbit coupling, which is strong on Ru, and can change or remove the moments, and with them the order and any gap."]}, "run_times": {"this_property": ["r²SCAN relaxation in a fixed cell, 7 runs (52 atoms, 160 k-points, spin-polarised): from 2.6 min (2 steps) to 6.7 min (6 steps) on 16 vCPUs (AMD EPYC), summing to 31 min."]}}